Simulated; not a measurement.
{"formula": "Cu2ZnSnS4", "space_group": "Pmn2_1", "property": "point defect", "of": {"defect": "S vacancy", "site": ["S", "4b", 0.2432, 0.1554, 0.3628]}, "method": {"name": "DD-RSH-CAM supercell at one k-point, with the atoms held where r²SCAN left them after a search in PBEsol, and corrected for its size", "program": "VASP 6.6.1, with our DFT code for the band gap and the permittivities, and pydefect 0.10.1 for the correction", "known_error": "Seven anion vacancies' levels were 0.2 eV from measured ones on average."}, "notes": ["Those differ slightly, which adds to the error of any difference between the runs, and can by itself fail a check.", "The remaining notes are on the crystal's structure and ground state.", "A real form can lie above another if it is made at high pressure or temperature. DFT can also misrank two forms, as r²SCAN puts rutile above anatase, and hcp Co above bcc.", "r²SCAN puts Cu's and Ag's filled d levels too high, so such a compound's gap is typically 0.6 to 1.1 eV too narrow, and can close."], "caution": "Some of these results are doubtful; see the notes after them.", "structure": {"cell": {"a": 7.607, "b": 6.615, "c": 6.304}, "sites": [["Cu", "4b", 0.2508, 0.1683, 0], ["Zn", "2a", 0, 0.3341, 0.4953], ["Sn", "2a", 0, 0.664, 0.9957], ["S", "2a", 0, 0.3177, 0.867], ["S", "2a", 0, 0.671, 0.383], ["S", "4b", 0.2432, 0.1554, 0.3628]], "relaxed_in": "r²SCAN", "starting_structure": "a calculated one from the Materials Project"}, "values": {"host_band_gap_eV": 1.68, "stable_charges": [0], "further_charges_may_be_stable": true, "transition_levels": []}, "ground_state": {"method": "r²SCAN", "program": "our DFT code", "energy_above_hull_meV_per_atom": 10, "magnetic_order": "none"}, "notes_on_the_results": {"notes": ["Charges from +2 to 0 were calculated, in a supercell of 64 atoms whose images lie 11.9 Å apart. There, at one mean-value k-point, away from Γ, VASP relaxed eight defect structures with PBEsol, and then, with r²SCAN, the best at each charge that the defect held. A relaxation stops, often at its first step in the second functional, once it is predicted to gain under 4 meV more in the first or 8 meV in the second, and that gain is counted. One that runs out of steps may have up to 50 meV left. The size correction (after Kumagai and Oba) uses a static permittivity of 9.9 to 11.2 by axis, from our DFT code's perturbation theory with r²SCAN. That functional gives this crystal a direct gap of only 0.39 eV, so the permittivity is a rough one, from a coarse k-mesh that avoids the points of high symmetry. Of three sites it is on the one that is lowest at a charge of +2, by 0.12 and 0.24 eV in PBEsol. Its other charges were started only there, and on another site its levels may differ.", "VASP then ran DD-RSH-CAM on one of the defect's structures and on the perfect cell, with the atoms held. Those are the states that were stable in r²SCAN or might become so, and the hybrid hasn't tested any other charge. The valence-band top is the perfect cell's highest level, moved by r²SCAN's step from its k-point to the true top, and the gap of 1.7 eV is DD-RSH-CAM's by our DFT code. These values leave out spin–orbit coupling, which hardly changes the ground state's gap. DD-RSH-CAM's share of exact exchange falls from 100% at short range to 11% at long range, which is the inverse of the crystal's electronic permittivity, and is half way between at 0.4 Å. In our tests DD-RSH-CAM gives Cu₂O its measured gap, but makes those of CuCl, CuBr and CuI 0.5 to 0.8 eV too wide.", "The defect is neutral at every Fermi level, with no level found in the gap. No positive state was found to be stable in the gap. No negative state was found to be stable in the gap.", "Counting from the valence-band top, the study from r²SCAN's energies, in HSE06's gap of 1.2 eV, has no level in the gap.", "At a charge of 0, its 2 nearest Cu (at first 2.30 Å away) move about 0.55 Å outwards, its nearest Zn (at first 2.35 Å away) moves about 0.45 Å outwards, and its nearest Sn (at first 2.44 Å away) moves about 0.6 Å inwards.", "No run was made at a negative charge, since the search stops where PBEsol shows no level of the defect's own for more electrons, so such a state isn't ruled out.", "The remaining notes are on the crystal's structure and ground state.", "Another structure of this formula, a measured one (COD 4328658) in space group I-4, lies 8 meV per atom below the crystal."]}, "run_times": {"this_property": ["Our DFT code, r²SCAN DFPT permittivity and Born charges with their ground state (16 atoms, 120 k-points, further k-points of its own for the field's response): 2.2 min on 16 vCPUs (AMD EPYC).", "Our DFT code, RPA@r²SCAN dielectric matrix at one q-point with its ground state (16 atoms, 2 k-points, 1,323 empty bands, 150 eV screening cutoff): 31 s on 16 vCPUs (AMD EPYC).", "Our DFT code, DD-RSH-CAM single point (16 atoms, 54 k-points): 3.6 min on 16 vCPUs (AMD EPYC).", "Our DFT code, r²SCAN single point (16 atoms, 36 k-points): 27 s on 4 vCPUs (Intel Xeon).", "Our DFT code, HSE06 single point (16 atoms, 54 k-points): 2.9 min on 16 vCPUs (AMD EPYC).", "Our DFT code, r²SCAN single point with band energies (16 atoms, 64 k-points, bands at 4 k-points): 48 s on 4 vCPUs (Intel Xeon).", "Our DFT code, r²SCAN DFPT permittivity and Born charges with their ground state (16 atoms, 36 k-points): 5.3 min on 16 vCPUs (AMD EPYC).", "Our DFT code, r²SCAN DFPT Γ-point phonons with their ground state (16 atoms, 36 k-points): 75 min on 16 vCPUs (AMD EPYC).", "pydefect, finite-size charge corrections, 5 runs: 2 to 3 s each on 4 vCPUs (AMD EPYC), summing to 13 s.", "Its runs, timed or not, include those on the perfect crystal, and the semilocal search for the defect's structures."]}}